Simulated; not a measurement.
{"material": "amorphous Si₇₂Ge₂₈ oxide", "family": "silicate glasses and oxynitrides", "design": {"base": "Si", "second": "Ge", "second_percent": 28, "third": null, "third_percent": 0, "fourth": null, "fourth_percent": 0, "nitrogen": 0}, "nominal_atomic_percent": {"Ge": 9.33, "O": 66.67, "Si": 24.0}, "method": "One cell of this glass, which learned potentials quenched from the melt and DFT then relaxed. One cell's values scatter about the glass's. Springs kept the hot anions from pairing. So fast a quench leaves more disorder than a real glass has, and the composition may really crystallise or unmix. VASP then calculated the cells in r²SCAN+rVV10 at one k-point, without spin. A cell counts as relaxed if no force is over 0.15 eV/Å. A learned potential proposes how the ions follow a strain or a field, and directions in which it slides are pinned. That can leave one cell's modulus a fifth too high. The moduli are Voigt's averages, an upper bound. Neighbours are counted within 1.32 times the cation's usual distance to its three nearest anions, and their means are over the cations. The mean bond length averages each kind of bond's median. The formation energy is from the elements' crystals and molecules, whose runs had their own cutoff and k-meshes, with no correction. The electrons' responses are plain r²SCAN's. The spectrum is of independent electrons on a finer mesh, with the empty bands raised by HSE06's shift. Tauc's line is fitted where α is 30,000 to 100,000 per cm, and no gap is given where it ends well below the cells' lowest transitions. The index is at 633 nm, from ε∞ in a finite field, with that spectrum's dispersion.", "check_against_measurements": {"summary": "Against measurements on dense films and bulk glasses of oxides and oxynitrides, this method's mean error, and its root-mean-square error in a change, were: density 1% low and 5% (45 cases); Young's modulus 18% low and 21% (29 cases); index 1% high and 3% (34 cases); dielectric constant κ 3% low and 37% (76 cases); Tauc gap 13% low and 23% (31 cases, and 1 with no value). Over amorphous materials of all sorts, they were 1% high and 2% for 50 bond lengths, and 1% high and 13% for 53 coordination numbers. No formation energy or thermal conductivity was compared.", "properties": {"density": {"bar": "met", "least_change_taken_as_resolved": "12%"}, "Young's modulus": {"bar": "missed, with an error in a change of 21% (23% among films), against a bar of 11% and 64% for predicting no change", "least_change_taken_as_resolved": "26%"}, "refractive index": {"bar": "missed, with an error in a change of 4.1% among films, against a bar of 3.5% and 19% for predicting no change", "least_change_taken_as_resolved": "7%"}, "dielectric constant κ": {"bar": "missed, with an error in a change of 37% (45% among films), against a bar of 15% and 90% for predicting no change", "least_change_taken_as_resolved": "57%"}, "Tauc gap": {"bar": "missed, with an error in a change of 23%, against a bar of 9% and 39% for predicting no change", "least_change_taken_as_resolved": "26%"}, "mean bond length": {"bar": "missed, with an error in a change of 2.7% among films, against a bar of 2% and 22% for predicting no change", "least_change_taken_as_resolved": "4%"}, "mean coordination number": {"bar": "missed, with an error in a change of 13% (15% among films), against a bar of 10% and 69% for predicting no change", "least_change_taken_as_resolved": "17%"}}}, "atoms_in_the_cell": {"Ge": 9, "O": 66, "Si": 24}, "density_g_per_cm3": 2.745, "youngs_modulus_gpa": 63.48, "mean_coordination": 4.03, "mean_bond_length_angstrom": 1.651, "formation_energy_ev_per_atom": -2.639, "static_dielectric_constant": 4.508, "refractive_index": 1.528, "tauc_gap_ev": 5.829, "bulk_modulus_gpa": 36.446, "shear_modulus_gpa": 26.238, "electronic_dielectric_constant": 2.307, "hse06_gap_between_levels_at_gamma_ev": 5.181, "failures": [], "structure_from_the_learned_potential": {"cubic_cell_side_angstrom": 11.366, "positions_angstrom": {"Ge": [[2.859, 4.818, 4.128], [0.544, 5.241, 1.954], [9.51, 11.325, 6.159], [9.441, 9.737, 3.146], [7.975, 8.598, 0.448], [10.146, 1.199, 10.487], [5.192, 6.103, 5.542], [6.058, 9.81, 9.695], [4.353, 8.534, 3.966]], "O": [[10.825, 8.686, 3.082], [3.528, 5.508, 5.587], [1.539, 8.064, 7.209], [4.006, 5.382, 2.942], [4.561, 7.43, 9.432], [6.826, 1.848, 8.08], [6.918, 6.185, 9.362], [9.177, 1.503, 9.069], [0.479, 2.379, 3.422], [3.527, 5.236, 9.618], [9.151, 10.23, 4.814], [6.616, 2.304, 4.301], [3.176, 8.494, 11.072], [0.017, 2.261, 11.046], [8.959, 1.32, 0.384], [3.347, 6.228, 0.492], [2.858, 3.089, 4.284], [11.035, 11.088, 6.983], [4.513, 10.252, 3.879], [6.447, 3.216, 1.898], [1.79, 7.015, 9.631], [11.176, 6.305, 7.99], [10.983, 11.087, 10.142], [5.644, 6.472, 7.151], [4.46, 10.478, 9.33], [10.208, 3.904, 4.857], [5.608, 7.545, 4.586], [0.435, 4.306, 9.529], [9.878, 11.175, 2.281], [6.547, 8.652, 8.466], [9.268, 2.27, 2.93], [3.622, 10.502, 1.47], [7.523, 4.419, 11.192], [9.064, 9.428, 10.731], [1.342, 5.413, 3.523], [2.516, 2.889, 10.382], [4.496, 2.865, 8.813], [8.242, 11.075, 7.313], [7.937, 3.658, 6.193], [2.944, 8.076, 4.88], [7.129, 11.186, 9.686], [8.332, 6.915, 0.139], [6.196, 4.922, 4.759], [7.344, 0.727, 2.326], [4.309, 7.962, 2.171], [5.845, 5.773, 1.234], [1.393, 1.385, 5.714], [1.632, 10.162, 5.603], [1.905, 8.676, 2.142], [9.38, 5.298, 9.614], [1.329, 4.313, 0.736], [10.198, 3.87, 7.48], [4.839, 1.219, 2.618], [11.16, 8.643, 9.206], [0.164, 6.799, 1.348], [6.35, 9.08, 11.296], [4.61, 0.703, 7.237], [9.591, 1.669, 5.849], [2.193, 11.33, 7.889], [2.469, 0.618, 3.412], [10.441, 4.415, 2.317], [3.779, 9.505, 6.952], [5.341, 3.109, 6.399], [0.022, 9.186, 0.476], [4.921, 3.67, 11.245], [8.158, 8.954, 2.183]], "Si": [[3.774, 10.847, 7.901], [10.66, 9.54, 10.449], [3.844, 11.352, 2.842], [1.055, 3.456, 10.747], [8.891, 1.047, 1.958], [9.495, 3.26, 6.163], [6.179, 4.244, 0.694], [8.057, 5.738, 10.408], [0.754, 7.511, 8.527], [10.616, 4.932, 8.638], [6.298, 1.882, 2.782], [5.292, 2.115, 7.666], [3.858, 3.73, 10.011], [3.183, 8.971, 1.186], [1.205, 0.02, 6.579], [10.455, 3.23, 3.412], [1.792, 1.863, 4.209], [5.891, 7.153, 8.584], [0.367, 8.332, 1.781], [7.853, 0.707, 8.55], [6.551, 3.479, 5.4], [3.279, 6.817, 10.268], [4.387, 6.273, 1.682], [2.453, 8.904, 6.197]]}}, "structure_relaxed_by_dft": {"cubic_cell_side_angstrom": 11.298, "positions_angstrom": {"Ge": [[2.834, 4.833, 4.137], [0.538, 5.247, 1.963], [9.419, 11.229, 6.145], [9.387, 9.66, 3.151], [7.923, 8.532, 0.456], [10.068, 1.188, 10.427], [5.199, 6.09, 5.499], [6.016, 9.761, 9.654], [4.333, 8.51, 3.917]], "O": [[10.779, 8.616, 3.069], [3.527, 5.512, 5.594], [1.482, 8.009, 7.105], [3.983, 5.4, 2.948], [4.553, 7.349, 9.345], [6.774, 1.838, 7.991], [6.924, 6.158, 9.338], [9.104, 1.535, 9.016], [0.459, 2.421, 3.357], [3.5, 5.158, 9.57], [9.048, 10.123, 4.816], [6.601, 2.258, 4.33], [3.167, 8.441, 10.967], [11.287, 2.236, 11.048], [8.865, 1.253, 0.376], [3.322, 6.185, 0.482], [2.837, 3.1, 4.266], [10.957, 11.011, 6.943], [4.469, 10.23, 3.846], [6.447, 3.208, 1.94], [1.791, 6.964, 9.526], [11.121, 6.217, 7.912], [10.902, 11.025, 10.014], [5.724, 6.415, 7.094], [4.418, 10.411, 9.263], [10.124, 3.884, 4.84], [5.603, 7.546, 4.557], [0.477, 4.241, 9.497], [9.845, 11.116, 2.318], [6.539, 8.622, 8.42], [9.183, 2.286, 2.881], [3.639, 10.481, 1.412], [7.517, 4.356, 11.141], [8.982, 9.366, 10.639], [1.314, 5.436, 3.541], [2.513, 2.812, 10.397], [4.44, 2.773, 8.779], [8.177, 10.969, 7.325], [7.877, 3.675, 6.203], [2.907, 8.01, 4.791], [7.055, 11.163, 9.683], [8.331, 6.854, 0.184], [6.165, 4.893, 4.687], [7.288, 0.684, 2.346], [4.313, 7.937, 2.125], [5.831, 5.743, 1.224], [1.342, 1.399, 5.654], [1.617, 10.116, 5.519], [1.923, 8.684, 2.114], [9.375, 5.241, 9.59], [1.335, 4.26, 0.797], [10.166, 3.78, 7.463], [4.792, 1.267, 2.62], [11.073, 8.563, 9.131], [0.235, 6.789, 1.279], [6.286, 9.006, 11.25], [4.58, 0.673, 7.134], [9.47, 1.638, 5.806], [2.17, 11.257, 7.821], [2.416, 0.642, 3.344], [10.334, 4.47, 2.311], [3.744, 9.414, 6.88], [5.268, 3.13, 6.362], [0.006, 9.179, 0.466], [4.92, 3.616, 11.199], [8.101, 8.9, 2.185]], "Si": [[3.744, 10.761, 7.825], [10.579, 9.483, 10.358], [3.804, 0.025, 2.798], [1.06, 3.402, 10.743], [8.827, 1.021, 1.958], [9.422, 3.227, 6.144], [6.173, 4.203, 0.714], [8.053, 5.684, 10.378], [0.738, 7.448, 8.436], [10.588, 4.855, 8.601], [6.272, 1.866, 2.804], [5.235, 2.09, 7.593], [3.841, 3.657, 9.979], [3.195, 8.951, 1.138], [1.182, 0.028, 6.514], [10.358, 3.252, 3.375], [1.758, 1.886, 4.156], [5.91, 7.111, 8.529], [0.389, 8.318, 1.756], [7.784, 0.714, 8.522], [6.507, 3.471, 5.385], [3.265, 6.76, 10.185], [4.372, 6.249, 1.662], [2.414, 8.839, 6.107]]}}, "run_times": ["melt and quench on the learned potential PET-MAD-S 1.6 (with VASP's single points, to correct its pressure), 6 runs (99 to 102 atoms): 7,422 to 16,449 s each on 4 vCPUs (AMD EPYC, Intel Xeon).", "r²SCAN+rVV10 relaxation in VASP, 6 runs (99 to 102 atoms): 571 to 1,143 s each on 16 vCPUs (AMD EPYC, Intel Xeon).", "r²SCAN response to a field in VASP, 4 runs (99 to 102 atoms): 835 to 2,663 s each on 16 vCPUs (AMD EPYC, Intel Xeon).", "r²SCAN response to a field in VASP (again, by damped steps, as the Born charges had missed their sum rule), 2 runs (99 atoms): 1,159 to 2,741 s each on 16 vCPUs (Intel Xeon).", "r²SCAN+rVV10 force constants in VASP, 4 runs (99 to 102 atoms): 839 to 1,893 s each on 16 vCPUs (AMD EPYC, Intel Xeon).", "r²SCAN+rVV10 elastic constants in VASP, 6 runs (99 to 102 atoms): 1,676 to 4,188 s each on 16 vCPUs (AMD EPYC, Intel Xeon).", "HSE06 levels in VASP, 4 runs (99 to 102 atoms): 164 to 266 s each on 16 vCPUs (AMD EPYC).", "r²SCAN optical spectrum in VASP, 4 runs (99 to 102 atoms): 563 to 1,052 s each on 16 vCPUs (AMD EPYC)."]}